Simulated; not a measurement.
{"formula": "Ag2Au5Zn2In", "space_group": "P4/mbm", "property": "optical response and colour of a metal", "method": {"name": "r²SCAN", "program": "dft", "known_error": "In our tests on 21 metals, its reflectance near 633 nm missed the measured one by 4 percentage points in the median, but by 19 to 28 in copper, TiN and AuAl₂, and in an earlier test by 38 in VN."}, "notes": ["The spectrum is that of independent particles, without local fields or spin–orbit coupling. The free electrons' damping isn't calculated, but taken as 0.1 eV. The transitions between bands are smeared by 0.1 eV, and their lifetimes, which would smooth peaks and dips, are left out.", "A reflectance is a flat surface's at normal incidence, and the colour is that of its mirror reflection in daylight. They and ε are means over polarisations. The film is free-standing and has that mean ε, and the sunlight is AM1.5G. The sphere is far smaller than the wavelength, and a value for a range is a mean over photon energy.", "r²SCAN puts the filled d bands of Ag and Au too high, so any transitions from them begin too low, in a true metal by some tenths of an eV.", "The lowest plasmon is taken as the first energy at which ε₁ rises through zero with an ε₂ under 2, or under 5 if that zero is sharp."], "values": {"unscreened_plasma_energy_of_free_electrons_eV": 6.47, "least_unscreened_plasma_energy_over_polarisations_eV": 5.96, "polarisation_of_plasmon_and_onset": "along c", "lowest_plasmon_eV": null, "interband_onset_eV": null, "reflectance_percent": {"450 nm": 74, "550 nm": 81, "633 nm": 80, "650 nm": 81}, "permittivity_at_633_nm": {"ε1": -22, "ε2": 14}, "interband_ε2": {"0.5 eV": 69, "0.75 eV": 54, "1 eV": 53, "1.25 eV": 38, "1.5 eV": 25, "2 eV": 13, "3 eV": 4.6, "5 eV": 4.2}, "plasmonic_quality_−ε1/ε2_at_633_nm": 1.5, "colour_CIELAB": {"L*": 92, "a*": -2, "b*": 4, "C*": 5}, "sunlight_absorbed_by_an_opaque_piece_percent": 20, "daylight_through_a_10_nm_film_percent": 28, "width_of_hyperbolic_range_eV": 0.0, "absorption_of_a_small_sphere_in_water_um2_per_um3": {"400 to 700 nm": 17, "700 to 1350 nm": 2.2}, "mean_interband_ε2_from_800_to_2500_nm": 46}, "structure": {"cell": {"a": 9.481, "c": 3.978}, "sites": [["Ag", "4g", 0.1659, 0.6659, 0], ["Au", "2c", 0, 0.5, 0.5], ["Au", "8j", 0.0994, 0.1906, 0.5], ["Zn", "4g", 0.3737, 0.8737, 0], ["In", "2a", 0, 0, 0]], "relaxed_in": "r²SCAN", "starting_structure": "a calculated one from the Alexandria database"}, "ground_state": {"method": "r²SCAN", "program": "dft", "energy_above_hull_meV_per_atom": 68, "magnetic_order": "none"}, "notes_on_the_results": {"notes": ["The free electrons' plasma energy is 6.47 eV (6.0 across c and 7.4 along c). The plasmon is given for light polarised along c, where the crystal conducts best. That polarisation's ε₁ first rises through zero at 6.07 eV, but with an ε₂ of 3.5 that is too damped to count as a plasmon. With such a loss a zero counts only if its width is under a fifth of its energy, and this one's width is more than that energy. That polarisation has no plasmon up to 22 eV.", "For light polarised along c, the ε₂ of the transitions between bands is already over 1 at 0.3 eV, the lowest energy that is looked at, so no onset is given.", "At 633 nm, depending on the polarisation, it reflects 78% across c and 85% along c, a contrast of 8 points by the unrounded values.", "The absorption of a small sphere of it in water has no strong, clear peak between 0.5 and 5 eV, but rises to 93 μm² per μm³ by 5 eV. The sphere's plasmon needs ε₁ near −3.5 and a small ε₂.", "From 6.08 eV to 7.96 eV, ε₁ is negative for one polarisation and positive for another. But to count as hyperbolic it has to be larger in size than ε₂ in both, and no such range is 0.05 eV wide. Within that stretch it comes nearest at 6.64 eV, where ε is −0.31 + 3.6i across c and 0.16 + 3.5i along c."]}, "run_times": {"this_property": ["r²SCAN single point with independent-particle optics (20 atoms, 192 k-points, 96-point k-mesh for the optics, 279 bands, k·p interpolation between the k-points): 7.2 min on 4 vCPUs (Intel Xeon)."]}}